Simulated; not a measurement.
{"formula": "Ba2SrCaPt", "space_group": "P4/mmm", "property": "orbital make-up of the electronic states", "method": {"name": "r²SCAN, with Löwdin's projections of the states", "program": "our DFT code", "known_error": "In our tests on 61 crystals, our DFT code and VASP agreed within 0.05 eV on a centre and 1 point on a share nine times in ten, but another choice of orbitals often changes a share by 10 to 60% of itself, and typically moves a centre by 0.1 eV, or by 0.3 for an early metal's d and 0.7 for a metal's p."}, "notes": ["Our DFT code projects the states on free atoms' orbitals, made orthogonal by Löwdin's method, and our own script averages over energy, so counts and shares are approximate.", "A shell's centre is the mean energy of the middle 80% of its filled states, over all its element's atoms, and its marks are the means around their 10% and 90% points. Its count includes its share of the bonds, so a formally empty shell has one too.", "Energies are from the Fermi level, and states are counted down to −12 eV, or −17 for Ba 5p. A shell may have gaps between its marks, so its centre is a mean and needn't be a level. Weight in a distant band can pull a mark far out, and the centre too.", "Densities of states are of both spins, and are converged to about 5%, except beside narrow peaks and in dips. Those at the Fermi level are averaged over about 0.1 eV, so beside a steep edge they take in its tail.", "The rest of the states lies in shells that aren't named, such as most elements' outer s, or in no orbital, as between the atoms. Most metals' empty p shells aren't projected on, so their neighbours' counts and shares take in part of that weight.", "The empty d shells of Ba, Sr and Ca are projected on for the shares, and not for the counts.", "The d shells of Ba, Sr and Ca are wide enough to take in part of the neighbours' states, so their weight at the Fermi level can be too high.", "These states are calculated without spin–orbit coupling, which would split Ba 5p and Pt 5d."], "structure": {"cell": {"a": 6.242, "c": 6.084}, "sites": [["Ba", "2e", 0, 0.5, 0.5], ["Sr", "1a", 0, 0, 0], ["Ca", "1c", 0.5, 0.5, 0], ["Pt", "1b", 0, 0, 0.5]], "relaxed_in": "r²SCAN", "starting_structure": "a calculated one from the Alexandria database"}, "values": {"filled_shells": {"Ba 5p": {"electrons_per_atom": 6.0, "centre_eV": -14.15, "lower_mark_eV": -14.3, "upper_mark_eV": -14.0}, "Pt 5d": {"electrons_per_atom": 9.6, "centre_eV": -2.96, "lower_mark_eV": -3.2, "upper_mark_eV": -2.6}}, "states_at_the_fermi_level_per_eV_per_atom": 0.66, "mean_states_per_eV_per_atom_in_ranges_from_the_fermi_level": {"−1.5 to 0 eV": 0.57, "−0.3 to 0 eV": 0.77, "0 to 0.3 eV": 0.54, "0 to 1.5 eV": 1.48}, "shares_at_the_fermi_level_percent": {"Ba 5d": 42, "Ca 3d": 17, "Sr 4d": 14, "Pt 5d": 1, "the rest": 25}, "states_at_the_fermi_level_per_eV_per_atom_of_its_element": {"Ba 5d": 0.69, "Sr 4d": 0.47, "Ca 3d": 0.57, "Pt 5d": 0.049}}, "ground_state": {"method": "r²SCAN", "program": "our DFT code", "energy_above_hull_meV_per_atom": 67, "magnetic_order": "none"}, "notes_on_the_results": {"notes": ["Within 1.5 eV of the Fermi level the density of states, per eV and atom and averaged over about 0.1 eV, is highest (2.28) at +1.30 eV. Within 1.5 eV of the Fermi level it is lowest (0.082) at −1.25 eV."]}, "run_times": {"this_property": ["Our DFT code, r²SCAN single point with density of states, 2 runs (5 atoms, 6×6×6 k-mesh, 11×11×11 k-mesh for the density of states): 52 to 75 s each on 4 vCPUs (Intel Xeon).", "Of these, the runs added for the analysis of the shells (methods run: r²SCAN) used 3.5 vCPU-minutes.", "Of these, the runs added for the analysis of the Fermi level (methods run: r²SCAN) used 5.0 vCPU-minutes.", "A calculation may also rest on runs that weren't added for it."]}}